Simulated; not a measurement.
{"material": "amorphous B₅₄C₃₃N₁₃ at 2.160 g/cm³", "family": "covalent amorphous films", "design": {"base": "B", "second": "N", "second_percent": 13, "third": "C", "third_percent": 33, "fourth": null, "fourth_percent": 0, "packing": 71}, "nominal_atomic_percent": {"B": 54.0, "C": 33.0, "N": 13.0}, "method": "One cell of this glass, which learned potentials quenched from the melt and DFT then relaxed. One cell's values scatter about the glass's. Springs hindered gas molecules from forming while it was hot, and where there is Si they also hinder any O from bonding to C or H. The density is an input. So fast a quench leaves far more dangling bonds than a real film has, and the composition may really crystallise or unmix. VASP then calculated the cells in r²SCAN+rVV10 at one k-point, without spin. A cell counts as relaxed if no force is over 0.15 eV/Å. A learned potential proposes how the ions follow a strain or a field, and directions in which it slides are pinned. That can leave one cell's modulus a fifth too high. The moduli are Voigt's averages, an upper bound. Neighbours are counted within 0.4 Å of the sum of their covalent radii but not across four-membered rings, and their means are over the atoms other than hydrogen. The mean bond length averages each kind of bond's median, and leaves out bonds to hydrogen. The formation energy is from the elements' crystals and molecules, whose runs had their own cutoff and k-meshes, with no correction. The electrons' responses are plain r²SCAN's. The spectrum is of independent electrons on a finer mesh, with the empty bands raised by HSE06's shift. The index is at 633 nm, from ε∞ in a finite field, with that spectrum's dispersion. A defect's absorption can pull a cell's index below √ε∞.", "check_against_measurements": {"summary": "Against measurements on deposited films, at their measured densities, this method's mean error, and its root-mean-square error in a change, were: Young's modulus 15% high and 31% (9 cases, and 4 with no value); index 31% high and 76% (10 cases, and 7 with no value); dielectric constant κ 4% low and 23% (13 cases, and 1 with no value). Over amorphous materials of all sorts, they were 1% high and 2% for 50 bond lengths, and 1% high and 13% for 53 coordination numbers. The index did no better than predicting no change. No formation energy or thermal conductivity was compared.", "properties": {"Young's modulus": {"bar": "missed, with an error in a change of 31%, against a bar of 22% and 143% for predicting no change", "least_change_taken_as_resolved": "37%"}, "dielectric constant κ": {"bar": "missed, with an error in a change of 23%, against a bar of 15% and 40% for predicting no change", "least_change_taken_as_resolved": "27%"}, "mean bond length": {"bar": "missed, with an error in a change of 2.7% among films, against a bar of 2% and 22% for predicting no change", "least_change_taken_as_resolved": "4%"}, "mean coordination number": {"bar": "missed, with an error in a change of 13% (15% among films), against a bar of 10% and 69% for predicting no change", "least_change_taken_as_resolved": "17%"}}, "failed": {"refractive index": "an error in a change of 76%, against a bar of 3.5% and 18% for predicting no change"}}, "atoms_in_the_cell": {"B": 55, "C": 34, "N": 13}, "density_g_per_cm3": 2.16, "youngs_modulus_gpa": 241.274, "mean_coordination": 3.784, "mean_bond_length_angstrom": 1.596, "formation_energy_ev_per_atom": 0.002, "pressure_gpa": -4.994, "bulk_modulus_gpa": 147.942, "shear_modulus_gpa": 98.224, "failures": [], "structure_from_the_learned_potential": {"cubic_cell_side_angstrom": 9.694, "positions_angstrom": {"B": [[5.973, 7.714, 2.404], [9.123, 1.952, 7.113], [3.989, 3.416, 9.161], [1.339, 0.69, 7.791], [1.32, 6.315, 9.277], [1.895, 3.126, 2.091], [7.819, 8.996, 1.447], [3.443, 1.761, 4.366], [8.664, 3.852, 1.499], [8.423, 3.658, 6.582], [8.918, 7.251, 8.273], [8.208, 2.804, 3.951], [0.609, 9.467, 3.846], [4.158, 8.571, 5.482], [5.218, 9.245, 0.282], [6.086, 1.492, 3.898], [2.75, 3.98, 0.77], [1.067, 5.262, 5.551], [1.465, 7.131, 6.788], [0.528, 4.144, 4.261], [2.396, 6.153, 1.883], [0.771, 8.528, 1.888], [6.73, 7.428, 7.437], [7.552, 2.645, 8.874], [6.835, 1.564, 1.473], [3.048, 5.862, 8.809], [9.21, 5.875, 6.36], [2.822, 8.576, 8.918], [4.12, 6.634, 3.715], [8.614, 8.106, 5.814], [3.568, 7.912, 1.487], [2.793, 3.038, 5.811], [8.706, 6.489, 1.083], [9.0, 4.855, 8.731], [2.565, 6.323, 4.246], [8.281, 8.1, 3.277], [8.582, 0.735, 4.931], [7.147, 7.413, 0.253], [4.018, 0.546, 5.753], [0.141, 2.942, 5.656], [5.213, 5.606, 8.759], [6.378, 7.399, 4.948], [4.58, 3.929, 1.093], [2.769, 1.372, 9.566], [3.041, 8.006, 3.345], [6.957, 5.672, 1.021], [4.84, 6.211, 6.45], [4.623, 2.554, 2.14], [2.025, 1.406, 1.97], [0.39, 2.537, 9.369], [6.792, 2.399, 6.075], [1.374, 0.63, 6.058], [8.058, 5.892, 3.401], [3.393, 3.964, 2.46], [9.224, 1.231, 2.147]], "C": [[5.628, 5.129, 0.476], [2.3, 7.158, 8.222], [8.966, 7.956, 1.802], [4.289, 3.564, 6.045], [7.026, 7.183, 3.527], [7.663, 2.446, 7.299], [1.78, 2.433, 0.559], [9.472, 6.262, 9.36], [2.328, 5.474, 0.47], [6.362, 8.478, 1.085], [4.222, 1.867, 9.288], [0.606, 3.447, 2.881], [3.203, 2.18, 2.828], [9.575, 7.391, 6.829], [3.94, 4.673, 8.186], [2.743, 1.516, 5.862], [8.131, 5.229, 1.987], [4.825, 7.114, 5.158], [6.573, 1.831, 9.686], [5.311, 2.702, 5.718], [2.976, 8.934, 4.542], [2.114, 7.698, 2.075], [9.068, 2.708, 2.636], [0.846, 0.385, 2.339], [4.285, 4.761, 6.815], [4.907, 1.541, 4.849], [1.425, 3.792, 5.635], [8.588, 3.867, 4.987], [5.384, 1.072, 9.418], [8.893, 8.977, 4.44], [9.042, 5.291, 4.733], [1.717, 9.385, 4.867], [8.813, 3.491, 9.623], [3.102, 5.392, 3.13]], "N": [[9.646, 1.411, 5.745], [7.183, 7.797, 6.082], [2.262, 0.196, 8.78], [8.716, 4.876, 7.307], [5.577, 6.569, 7.65], [7.992, 0.687, 1.708], [1.898, 6.45, 5.476], [3.932, 8.538, 0.248], [7.416, 1.685, 4.65], [5.889, 1.854, 2.52], [4.515, 7.579, 2.59], [0.396, 1.716, 8.17], [7.569, 7.677, 8.565]]}}, "structure_relaxed_by_dft": {"cubic_cell_side_angstrom": 9.694, "positions_angstrom": {"B": [[5.98, 7.698, 2.415], [9.133, 2.026, 7.099], [3.992, 3.409, 9.136], [1.336, 0.688, 7.772], [1.311, 6.346, 9.327], [1.834, 3.163, 2.057], [7.821, 8.945, 1.463], [3.438, 1.757, 4.361], [8.862, 3.885, 1.577], [8.433, 3.637, 6.572], [8.909, 7.232, 8.285], [8.182, 2.78, 3.94], [0.623, 9.442, 3.861], [4.15, 8.593, 5.527], [5.255, 9.262, 0.325], [6.073, 1.474, 3.912], [2.751, 3.972, 0.768], [1.092, 5.235, 5.409], [1.465, 7.157, 6.795], [0.457, 4.178, 4.151], [2.426, 6.156, 1.845], [0.777, 8.519, 1.902], [6.737, 7.395, 7.439], [7.577, 2.735, 8.895], [6.892, 1.529, 1.504], [3.04, 5.886, 8.81], [9.097, 5.89, 6.344], [2.845, 8.601, 8.926], [4.132, 6.656, 3.714], [8.629, 8.081, 5.824], [3.59, 7.966, 1.497], [2.746, 3.022, 5.797], [8.688, 6.46, 1.117], [9.056, 4.848, 8.736], [2.572, 6.363, 4.254], [8.281, 8.098, 3.305], [8.574, 0.729, 4.932], [7.114, 7.331, 0.243], [4.04, 0.545, 5.826], [0.094, 2.936, 5.652], [5.208, 5.565, 8.734], [6.371, 7.402, 4.959], [4.552, 3.945, 1.076], [2.821, 1.391, 9.511], [3.005, 8.001, 3.364], [6.973, 5.616, 1.026], [4.809, 6.223, 6.444], [4.61, 2.511, 2.15], [1.996, 1.432, 2.041], [0.433, 2.554, 9.349], [6.783, 2.427, 6.088], [1.371, 0.656, 6.07], [8.046, 5.887, 3.42], [3.371, 3.964, 2.464], [9.211, 1.192, 2.188]], "C": [[5.636, 5.043, 0.43], [2.29, 7.181, 8.243], [8.983, 7.929, 1.821], [4.286, 3.596, 5.992], [7.005, 7.18, 3.542], [7.631, 2.42, 7.332], [1.818, 2.447, 0.549], [9.481, 6.266, 9.371], [2.345, 5.468, 0.447], [6.376, 8.425, 1.079], [4.284, 1.882, 9.278], [0.496, 3.59, 2.713], [3.187, 2.192, 2.859], [9.58, 7.36, 6.847], [3.907, 4.665, 8.158], [2.738, 1.517, 5.943], [8.111, 5.211, 2.018], [4.813, 7.129, 5.167], [6.626, 1.828, 0.014], [5.298, 2.734, 5.698], [2.995, 8.959, 4.525], [2.118, 7.696, 2.043], [9.011, 2.625, 2.662], [0.859, 0.38, 2.373], [4.249, 4.769, 6.78], [4.894, 1.504, 4.864], [1.385, 3.784, 5.557], [8.518, 3.858, 4.967], [5.436, 1.069, 9.451], [8.898, 8.959, 4.446], [9.02, 5.314, 4.73], [1.744, 9.432, 4.859], [8.88, 3.521, 9.627], [3.134, 5.41, 3.108]], "N": [[9.637, 1.404, 5.718], [7.204, 7.759, 6.086], [2.307, 0.226, 8.748], [8.732, 4.881, 7.291], [5.577, 6.516, 7.636], [7.985, 0.609, 1.774], [1.89, 6.441, 5.495], [3.956, 8.561, 0.258], [7.39, 1.663, 4.67], [5.885, 1.84, 2.521], [4.531, 7.641, 2.61], [0.421, 1.743, 8.167], [7.553, 7.639, 8.571]]}}, "run_times": ["melt and quenches on learned NEPs in LAMMPS, and an anneal on PET-MAD-S 1.6, 6 runs (98 to 102 atoms): 5,189 to 7,275 s each on 4 vCPUs (AMD EPYC).", "r²SCAN+rVV10 relaxation in VASP, 6 runs (98 to 102 atoms): 619 to 1,039 s each on 16 vCPUs (AMD EPYC, Intel Xeon).", "r²SCAN response to a field in VASP, 4 runs (98 to 102 atoms): 762 to 1,262 s each on 16 vCPUs (AMD EPYC).", "r²SCAN+rVV10 force constants in VASP, with no result: 357 s on 16 vCPUs (AMD EPYC).", "r²SCAN+rVV10 elastic constants in VASP, 6 runs (98 to 102 atoms): 621 to 1,279 s each on 16 vCPUs (AMD EPYC, Intel Xeon).", "HSE06 levels in VASP, 4 runs (98 to 102 atoms): 56 to 81 s each on 16 vCPUs (AMD EPYC, Intel Xeon).", "r²SCAN optical spectrum in VASP, 4 runs (98 to 102 atoms): 199 to 466 s each on 16 vCPUs (AMD EPYC, Intel Xeon).", "r²SCAN+rVV10 force constants in VASP, 3 runs (98 to 102 atoms): 396 to 712 s each on 16 vCPUs (AMD EPYC, Intel Xeon)."]}